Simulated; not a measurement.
{"formula": "BaLaAgS3", "space_group": "Cmcm", "property": "band gap", "method": {"name": "HSE06, without phonons or spin–orbit coupling, but for the values that name the coupling", "program": "dft", "known_error": "In our tests on 80 compounds of Cu or Ag, HSE06 missed the measured gap by 0.35 eV on average, and was usually too narrow."}, "notes": ["HSE06's band edges were sought on its k-mesh, at points where the ground state's bands lie at or near their edges, and where its own levels pointed to a narrower gap. So a place that symmetry doesn't fix is usually taken from those bands, and is only rough.", "Coordinates of k are in the reciprocal axes of the conventional cell."], "structure": {"cell": {"a": 4.239, "b": 13.673, "c": 10.716}, "sites": [["Ag", "4c", 0, 0.4719, 0.25], ["Ba", "4c", 0, 0.7474, 0.25], ["La", "4a", 0, 0, 0], ["S", "4c", 0, 0.0796, 0.25], ["S", "8f", 0, 0.3615, 0.0614]], "relaxed_in": "r²SCAN+rVV10", "starting_structure": "a calculated one from the Open Quantum Materials Database"}, "values": {"band_gap_eV": 2.67, "gap_type": "indirect", "valence_top_at": "Γ", "conduction_bottom_at": "zone-boundary point k = (0, 1, 0)", "least_direct_gap_eV": 2.96, "least_direct_gap_at": "near k = (0, 0.83, 0)", "band_gap_with_spin_orbit_eV": 2.66}, "ground_state": {"method": "r²SCAN+rVV10", "program": "dft", "energy_above_hull_meV_per_atom": 0, "band_gap_eV": 2.14, "magnetic_order": "none"}, "notes_on_the_results": {"notes": ["The gap with spin–orbit coupling is HSE06's, less the 0.01 eV that the coupling takes from the gap in r²SCAN on this structure."]}, "run_times": {"this_property": ["HSE06 single point with band energies (12 atoms, 48 k-points, bands at 2 k-points): 35 s on 16 vCPUs (AMD EPYC).", "r²SCAN single point, 2 runs (12 atoms): 19 s (48 k-points) and 38 s (144 k-points) on 4 vCPUs (AMD EPYC).", "r²SCAN single point with band energies, 3 runs (12 atoms, 48 k-points): from 21 s (bands at 8 k-points) to 39 s (bands at 52 k-points) on 4 vCPUs (AMD EPYC), summing to 83 s.", "r²SCAN+SOC single point with band energies (12 atoms, 48 k-points, with a search for the band edges over many further k-points): 27 s on 16 vCPUs (AMD EPYC).", "Together these used 26 vCPU-minutes.", "Of these, the runs added for a study of the band edges with spin–orbit coupling (methods run: r²SCAN, r²SCAN+SOC) used 17 vCPU-minutes.", "A calculation may also rest on runs that weren't added for it."]}}